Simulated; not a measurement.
{"formula": "La2O2(CN2)", "space_group": "P-3m1", "property": "surface energy and band edges", "of": {"face": "(1 0 -1 0)", "termination": "half a plane of CN2, with LaO at 1.16 Å beneath it as cut"}, "method": {"name": "r²SCAN on a slab, with HSE06 for the band edges that are marked so", "program": "dft", "known_error": "In our tests on ten faces, ionisation energies were on average 0.4 eV off in HSE06 and 0.8 in r²SCAN, and up to 1.1 and 1.7 too low (MgO), and seven faces' affinities 0.3 and 0.4 eV off on average, and up to 0.9 and 1.2; the surface energy is untested."}, "notes": ["The band edges are the crystal's own, and leave out the face's states in the gap.", "The cut leaves half of one plane on each side, and a face that ends in a whole plane can have very different values.", "The cut breaks 8.9 La–N (2.72 Å) and 6.0 La–O (2.40 Å) bonds per nm², for the two new faces together.", "The slab is bare and stoichiometric. A learned potential (PET-OMat) chose its cut and starting positions, from which r²SCAN relaxed it, with its middle held. A reconstruction may have been missed.", "The remaining notes are on the crystal's structure and ground state.", "The gap in r²SCAN is typically 20 to 30% too narrow, by our tests."], "caution": "Some of these results are doubtful; see the notes after them.", "structure": {"cell": {"a": 3.999, "c": 8.404}, "sites": [["La", "2d", "1/3", "2/3", 0.3173], ["C", "1a", 0, 0, 0], ["O", "2d", "1/3", "2/3", 0.6034], ["N", "2c", 0, 0, 0.1462]], "relaxed_in": "r²SCAN", "starting_structure": "a calculated one, made by putting other elements into a structure from the Materials Project or the Crystallography Open Database and relaxing it with the learned potential PET-OMat", "slab": {"atoms": 84, "thickness_A": 20.8, "surface_cell": {"a": 8.0, "b": 9.31, "gamma": 64.6}}}, "values": {"surface_energy_J_per_m2": 0.9, "ionisation_energy_eV": 5.71, "electron_affinity_eV": 1.64, "ionisation_energy_hse06_eV": 6.28, "electron_affinity_hse06_eV": 1.21, "gap_at_face_eV": 3.05, "filled_surface_states_above_valence_top_eV": 0.68, "empty_surface_states_below_conduction_bottom_eV": 0.34, "tensile_surface_stress_averaged_over_directions_N_per_m": 0.0, "outer_atoms_move_out_from_slab_middle_A": {"C": -0.28, "N": {"least": -0.76, "greatest": 0.15}}}, "ground_state": {"method": "r²SCAN", "program": "dft", "energy_above_hull_meV_per_atom": 0, "magnetic_order": "none"}, "notes_on_the_results": {"notes": ["Relaxing moves N atoms by up to 1.0 Å, so the values are of a face that has rearranged, and may no longer end as it was cut."]}, "run_times": {"this_property": ["The learned potential PET-OMat, first guess at the structure, which DFT may not use (7 atoms): 12 s on 4 vCPUs (AMD EPYC).", "The learned potential PET-OMat, screening and relaxations of candidate slabs, 3 runs (at most 128 atoms): from 61 s (1 face) to 6.7 min (12 faces) on 16 vCPUs (AMD EPYC), summing to 9.7 min.", "r²SCAN relaxation in a fixed cell, 5 runs (cell with vacuum): from 7 s (21 atoms, 25 k-points, 2 steps) to 45 s (84 atoms, 9 k-points, 6 steps) on 16 vCPUs (AMD EPYC), summing to 2.4 min.", "r²SCAN relaxation in a fixed cell (14 atoms, 25 k-points, cell with vacuum, 4 steps): 10 s on 4 vCPUs (AMD EPYC).", "r²SCAN single point, 5 runs (cell with vacuum): from 12 s (28 atoms, 18 k-points) to 27 s (84 atoms, 9 k-points) on 16 vCPUs (AMD EPYC), summing to 96 s.", "r²SCAN single point, 7 runs: from 5 s (7 atoms, 108 k-points) to 19 s (28 atoms, 8 k-points, cell with vacuum) on 4 vCPUs (AMD EPYC), summing to 68 s.", "r²SCAN single point with band energies, 3 runs (cell with vacuum): from 9 s (21 atoms, 36 k-points, bands at 16 k-points) to 58 s (84 atoms, 9 k-points, bands at 15 k-points) on 16 vCPUs (AMD EPYC), summing to 1.8 min.", "r²SCAN single point with band energies, 2 runs (7 atoms, bands at 1 k-point): 4 s (75 k-points) and 5 s (81 k-points) on 4 vCPUs (AMD EPYC).", "HSE06 single point with band energies (7 atoms, 75 k-points, bands at 5 k-points): 11 s on 16 vCPUs (AMD EPYC).", "HSE06 single point, 3 runs (cell with vacuum): from 13 s (14 atoms, 16 k-points) to 73 s (56 atoms, 4 k-points) on 16 vCPUs (AMD EPYC), summing to 2.0 min.", "Together these used 4.8 vCPU-hours.", "These runs were for 3 cuts of its faces together."]}}